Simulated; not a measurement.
{"formula": "LaNb7O19", "space_group": "P321", "property": "Seebeck coefficient against doping and temperature", "of": {"carriers": "holes"}, "method": {"name": "Boltzmann equation at a constant relaxation time, on r²SCAN's bands with spin–orbit coupling", "program": "The DFT code and BoltzTraP2 26.3.1", "known_error": "In our only tests with gaps over 1 eV in r²SCAN, on three oxides and TiCoSb, whose gaps reach 2.2 eV, it fell short of all 14 measured coefficients, typically by a third. Our checks add no k-points between the lines that a note describes, so a value can occasionally be off by several times what they show, above all where many bands cross near an edge, as in a supercell."}, "notes": ["Each mass is that of one parabolic band with as many holes and the same conductivity or Seebeck coefficient.", "While one sign of carrier conducts, the coefficient depends on how the relaxation time changes with energy, and not on its length. The second set of values has scattering in proportion to the density of states, which in doped crystals missed measurements by more, nearly always falling short, and sometimes had the wrong sign.", "The highest power factor is sought among the dopings of 10¹⁷ to 10²¹ per cm³ that give the coefficient the carriers' own sign, and leave the Fermi level within 0.5 eV of the gap.", "Doping only moves the Fermi level in the static crystal's bands, which is crude at 10²¹ per cm³. Phonon drag and polarons are left out, and whether the crystal can be so doped or so heated isn't calculated.", "The remaining notes are on the crystal's structure and ground state.", "The gap in r²SCAN is typically 20 to 30% too narrow, by our tests."], "caution": "Some of these results are doubtful; see the notes after them.", "structure": {"cell": {"a": 6.255, "c": 20.11}, "sites": [["La", "2d", "1/3", "2/3", 0.1537], ["Nb", "2d", "1/3", "2/3", 0.8414], ["Nb", "3e", 0.6448, 0, 0], ["Nb", "3f", 0.359, 0, 0.5], ["Nb", "6g", 0.0004, 0.359, 0.3124], ["O", "2d", "1/3", "2/3", 0.0226], ["O", "2d", "1/3", "2/3", 0.2854], ["O", "2d", "1/3", "2/3", 0.511], ["O", "2d", "1/3", "2/3", 0.6821], ["O", "3e", 0.2429, 0, 0], ["O", "3f", 0.757, 0, 0.5], ["O", "6g", -0.0002, 0.7546, 0.6927], ["O", "6g", 0.0347, 0.4133, 0.4032], ["O", "6g", 0.0537, 0.4287, 0.7907], ["O", "6g", 0.0575, 0.6206, 0.9058]], "relaxed_in": "r²SCAN", "starting_structure": "a measured one from the Crystallography Open Database"}, "values": {"net_doping_per_cm3": [1e+18, 1e+19, 1e+20, 1e+21], "seebeck_coefficient_microvolt_per_K": {"300 K": [591, 395, 210, 15], "600 K": [663, 465, 267, 83], "900 K": [718, 520, 323, 145]}, "seebeck_coefficient_with_scattering_by_density_of_states_microvolt_per_K": {"300 K": [555, 360, 189, -26], "600 K": [633, 434, 237, 27], "900 K": [670, 471, 273, 73]}, "seebeck_coefficient_by_axis_microvolt_per_K": {"a": {"300 K": [591, 395, 210, 15], "600 K": [663, 465, 267, 83], "900 K": [718, 520, 323, 145]}, "c": {"300 K": [null, null, null, null], "600 K": [null, null, null, null], "900 K": [null, null, null, null]}}, "conductivity_over_relaxation_time_1e18_per_ohm_m_s": {"300 K": [0.01, 0.099, 0.98, 8.6], "600 K": [0.0091, 0.091, 0.9, 6.5], "900 K": [0.0068, 0.068, 0.67, 5.1]}, "conductivity_over_relaxation_time_by_axis_1e18_per_ohm_m_s": {"a": {"300 K": [0.015, 0.15, 1.5, 13], "600 K": [0.014, 0.14, 1.3, 9.8], "900 K": [0.01, 0.1, 1.0, 7.7]}, "c": {"300 K": [null, null, null, null], "600 K": [null, null, null, null], "900 K": [null, null, null, null]}}, "fermi_level_below_the_valence_band_top_eV": {"300 K": [-0.12, -0.05, 0.01, 0.17], "600 K": [-0.28, -0.16, -0.04, 0.13], "900 K": [-0.48, -0.3, -0.12, 0.09]}, "conductivity_mass_in_electron_masses": {"300 K": [2.8, 2.8, 2.9, 3.3], "600 K": [3.1, 3.1, 3.1, 4.3], "900 K": [4.1, 4.1, 4.2, 5.5]}, "seebeck_mass_in_electron_masses": {"300 K": [2.1, 2.2, 2.3, 0.49], "600 K": [1.9, 1.9, 1.8, 1.5], "900 K": [1.9, 1.9, 1.9, 1.9]}, "highest_power_factor_over_relaxation_time_1e10_W_per_m_K2_s": {"300 K": 5.1, "600 K": 7.8, "900 K": 11}, "doping_at_that_power_factor_per_cm3": {"300 K": 2e+20, "600 K": 3e+20, "900 K": 7e+20}, "seebeck_coefficient_at_that_power_factor_microvolt_per_K": {"300 K": 148, "600 K": 182, "900 K": 173}, "gap_of_these_bands_eV": 2.6}, "ground_state": {"method": "r²SCAN", "program": "dft", "energy_above_hull_meV_per_atom": 0, "magnetic_order": "none"}, "notes_on_the_results": {"notes": ["The bands have a gap of 2.60 eV, against a gap of 2.64 eV without spin–orbit coupling. r²SCAN puts empty f bands too low and filled ones too high, so these results would be unreliable if the narrow f bands of La lay near a band edge, which this calculation doesn't tell.", "The sums count the calculated bands' states within 1.2 eV of the band edges, with BoltzTraP2's limit on the Fermi function's argument (fd._FD_XMAX) set to 60. For the second set, our script finds the mean squared velocity at each energy in bins of 0.005 meV, on up to eight randomly shifted k-meshes.", "BoltzTraP2 interpolated the bands from 132 k-points that symmetry leaves distinct, and misses further points near the edges by about 4 meV. The crystal's lattice planes lie up to 20.1 Å apart, so each k-point near a band edge was put on a line of 16 across the zone, at right angles to those planes. As a check, the sums were repeated with lines of half as many, and with a Fourier series that is smoother from one line to the next, each time with other random shifts. That changes the given tables of Seebeck coefficients and conductivities by 5% or less, with a coefficient's size taken as at least 86 μV/K and at most 500. Any that it changes by over 5%, or doesn't give, is null, as is an axis's coefficient wherever its conductivity is. So is any mass or power factor that rests on one, or itself changes by over 10%, or whose best doping isn't settled.", "The values without an axis are for grains of all orientations side by side. It can conduct under 5% as well along c as it does at best, so the coefficient there is of little use."]}, "run_times": {"this_property": ["r²SCAN+SOC single point with band energies, 2 runs (54 atoms, 36 k-points): 79 s (bands at 14 k-points) and 2.5 min (bands at 54 k-points) on 16 vCPUs (AMD EPYC).", "r²SCAN+SOC single point with band energies, 2 runs (54 atoms, 36 k-points, bands at 55 k-points): 3.7 to 4.6 min each on 16 vCPUs (Intel Xeon).", "BoltzTraP2, band interpolation and Boltzmann transport, 3 runs (54 atoms, 72 bands): from 35 s (68 irreducible k-points) to 1.8 min (132 irreducible k-points) on 4 vCPUs (Intel Xeon), summing to 3.6 min.", "Together these used 3.5 vCPU-hours."]}}